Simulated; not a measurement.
{"material": "amorphous Ge₀.₆Mg₀.₄O₁.₆ on GaN", "family": "amorphous insulators on GaN and silicon carbide", "design": {"channel": "GaN", "host": "Ge", "guest": "Mg", "share": 0.4, "nitrogen": 0}, "what": "one periodic stack of amorphous Ge₀.₆Mg₀.₄O₁.₆ and GaN(0001), with two interfaces", "formula": "Ga120Mg19Ge29H18N120O86", "method": "Quenched from the melt with the learned potential PET-MAD, and partly relaxed in r²SCAN with the channel's inner planes held. The barriers use this stack's line-up, HSE06 edges for the channel, and dielectric-dependent PBE0 edges for the vibrating glass. The channel is two mirrored halves, whose backs are capped with hydrogen and face each other across a gap.", "check_against_measurements": {"summary": "Barriers for holes were compared with 18 photoemission values from three groups, mostly of simple oxides on GaN. A change of insulator within one group's values was 0.63 eV off, against 1.03 eV for predicting no change, but among the metal oxides alone it was hardly better than predicting no change. Barriers for electrons failed the same check (1.6 eV off, no better than no change), and oxynitrides, the interface's own dipole and the other properties are unchecked.", "properties": {"barrier for holes": {"bar": "missed, with an error in a change of 0.63 eV, where 0.5 was allowed and predicting no change gives 1.03", "least_change_taken_as_resolved": "0.65 eV"}}, "failed": {"barrier for electrons": "an error in a change of 1.63 eV, against a bar of 0.50 and 1.60 for predicting no change"}}, "caveats": ["The hybrid's gaps of these glasses can miss those of real films by about 2 eV either way. Silica's is 9.9 eV against a measured 8.9 (Afanas'ev and Stesmans, 2000), and MgO's barriers on GaN are 2.3 eV for holes and 0.1 for electrons, against a measured 1.2 and 2.8 (Supardan and colleagues, 2019)."], "caution": "Some of these results are doubtful; see the notes after them.", "quench_ps": 14.1, "barriers_ev": {"electrons": 0.989, "holes": 1.959}, "r2scan_gap_at_one_k_point_ev": 2.423, "largest_force_left_ev_angstrom": 0.039, "structure_from_learned_potential": {"lattice_angstrom": [[9.567, 5.524, 0.0], [-9.567, 5.524, 0.0], [0.0, 0.0, 47.511]], "sites_fractional": [["Ga", 0.0019, 0.505, 0.5882], ["Ga", 0.1684, 0.8475, 0.5933], ["Ga", 1.0, 0.0025, 0.5899], ["Ga", 0.1675, 0.3371, 0.5856], ["Ga", 0.3385, 0.6719, 0.5923], ["Ga", 0.3398, 0.175, 0.5901], ["Ga", 0.5005, 0.5053, 0.5914], ["Ga", 0.6689, 0.8411, 0.5894], ["Ga", 0.4988, 0.9974, 0.5921], ["Ga", 0.6702, 0.3358, 0.5925], ["Ga", 0.8348, 0.6669, 0.5911], ["Ga", 0.8339, 0.1688, 0.5883], ["N", 0.1711, 0.6776, 0.5793], ["N", 0.3363, 0.0061, 0.5776], ["N", 0.1696, 0.168, 0.5766], ["N", 0.3364, 0.5065, 0.5763], ["N", 0.5004, 0.8355, 0.5764], ["N", 0.5064, 0.3407, 0.5777], ["N", 0.6682, 0.6712, 0.5783], ["N", 0.837, 0.0054, 0.5754], ["N", 0.6648, 0.1669, 0.5783], ["N", 0.8325, 0.5001, 0.5765], ["N", 0.9991, 0.835, 0.5774], ["N", 0.9983, 0.336, 0.5749], ["Ga", 0.1685, 0.6695, 0.537], ["Ga", 0.3336, 0.0003, 0.5365], ["Ga", 0.167, 0.1657, 0.5355], ["Ga", 0.3352, 0.5024, 0.5356], ["Ga", 0.4998, 0.8337, 0.536], ["Ga", 0.5012, 0.3345, 0.5364], ["Ga", 0.667, 0.6672, 0.5365], ["Ga", 0.834, 0.0005, 0.5351], ["Ga", 0.6655, 0.1665, 0.5365], ["Ga", 0.8324, 0.4996, 0.5359], ["Ga", 0.0001, 0.8331, 0.5364], ["Ga", 0.9991, 0.3334, 0.5346], ["N", 0.0, 0.5, 0.5224], ["N", 0.1667, 0.8333, 0.5224], ["N", 0.0, 0.0, 0.5224], ["N", 0.1667, 0.3333, 0.5224], ["N", 0.3333, 0.6667, 0.5224], ["N", 0.3333, 0.1667, 0.5224], ["N", 0.5, 0.5, 0.5224], ["N", 0.6667, 0.8333, 0.5224], ["N", 0.5, 0.0, 0.5224], ["N", 0.6667, 0.3333, 0.5224], ["N", 0.8333, 0.6667, 0.5224], ["N", 0.8333, 0.1667, 0.5224], ["Ga", 0.0, 0.5, 0.4812], ["Ga", 0.1667, 0.8333, 0.4812], ["Ga", 0.0, 0.0, 0.4812], ["Ga", 0.1667, 0.3333, 0.4812], ["Ga", 0.3333, 0.6667, 0.4812], ["Ga", 0.3333, 0.1667, 0.4812], ["Ga", 0.5, 0.5, 0.4812], ["Ga", 0.6667, 0.8333, 0.4812], ["Ga", 0.5, 0.0, 0.4812], ["Ga", 0.6667, 0.3333, 0.4812], ["Ga", 0.8333, 0.6667, 0.4812], ["Ga", 0.8333, 0.1667, 0.4812], ["N", 0.1667, 0.6667, 0.4678], ["N", 0.3333, 1.0, 0.4678], ["N", 0.1667, 0.1667, 0.4678], ["N", 0.3333, 0.5, 0.4678], ["N", 0.5, 0.8333, 0.4678], ["N", 0.5, 0.3333, 0.4678], ["N", 0.6667, 0.6667, 0.4678], ["N", 0.8333, 1.0, 0.4678], ["N", 0.6667, 0.1667, 0.4678], ["N", 0.8333, 0.5, 0.4678], ["N", 0.0, 0.8333, 0.4678], ["N", 1.0, 0.3333, 0.4678], ["Ga", 0.1667, 0.6667, 0.4266], ["Ga", 0.3333, 1.0, 0.4266], ["Ga", 0.1667, 0.1667, 0.4266], ["Ga", 0.3333, 0.5, 0.4266], ["Ga", 0.5, 0.8333, 0.4266], ["Ga", 0.5, 0.3333, 0.4266], ["Ga", 0.6667, 0.6667, 0.4266], ["Ga", 0.8333, 1.0, 0.4266], ["Ga", 0.6667, 0.1667, 0.4266], ["Ga", 0.8333, 0.5, 0.4266], ["Ga", 0.0, 0.8333, 0.4266], ["Ga", 1.0, 0.3333, 0.4266], ["N", 0.0, 0.5, 0.4131], ["N", 0.1667, 0.8333, 0.4131], ["N", 0.0, 0.0, 0.4131], ["N", 0.1667, 0.3333, 0.4131], ["N", 0.3333, 0.6667, 0.4131], ["N", 0.3333, 0.1667, 0.4131], ["N", 0.5, 0.5, 0.4131], ["N", 0.6667, 0.8333, 0.4131], ["N", 0.5, 0.0, 0.4131], ["N", 0.6667, 0.3333, 0.4131], ["N", 0.8333, 0.6667, 0.4131], ["N", 0.8333, 0.1667, 0.4131], ["Ga", 0.0, 0.5, 0.3719], ["Ga", 0.1667, 0.8333, 0.3719], ["Ga", 0.0, 0.0, 0.3719], ["Ga", 0.1667, 0.3333, 0.3719], ["Ga", 0.3333, 0.6667, 0.3719], ["Ga", 0.3333, 0.1667, 0.3719], ["Ga", 0.5, 0.5, 0.3719], ["Ga", 0.6667, 0.8333, 0.3719], ["Ga", 0.5, 0.0, 0.3719], ["Ga", 0.6667, 0.3333, 0.3719], ["Ga", 0.8333, 0.6667, 0.3719], ["Ga", 0.8333, 0.1667, 0.3719], ["N", 0.1667, 0.6667, 0.3584], ["N", 0.3333, 1.0, 0.3584], ["N", 0.1667, 0.1667, 0.3584], ["N", 0.3333, 0.5, 0.3584], ["N", 0.5, 0.8333, 0.3584], ["N", 0.5, 0.3333, 0.3584], ["N", 0.6667, 0.6667, 0.3584], ["N", 0.8333, 1.0, 0.3584], ["N", 0.6667, 0.1667, 0.3584], ["N", 0.8333, 0.5, 0.3584], ["N", 0.0, 0.8333, 0.3584], ["N", 1.0, 0.3333, 0.3584], ["H", 0.3333, 1.0, 0.337], ["H", 0.1667, 0.1667, 0.337], ["H", 0.3333, 0.5, 0.337], ["H", 0.5, 0.8333, 0.337], ["H", 0.6667, 0.6667, 0.337], ["H", 0.6667, 0.1667, 0.337], ["H", 0.8333, 0.5, 0.337], ["H", 0.0, 0.8333, 0.337], ["H", 1.0, 0.3333, 0.337], ["Ga", 0.0015, 0.4956, 0.0015], ["Ga", 0.1671, 0.8265, 0.0011], ["Ga", 0.0032, 0.0004, 0.9998], ["Ga", 0.1715, 0.3319, 0.0012], ["Ga", 0.3346, 0.6634, 0.0015], ["Ga", 0.3361, 0.1612, 0.0003], ["Ga", 0.5006, 0.496, 0.0014], ["Ga", 0.6674, 0.8312, 0.9994], ["Ga", 0.4986, 0.9979, 0.9983], ["Ga", 0.6739, 0.3318, 0.9972], ["Ga", 0.8315, 0.6664, 0.9997], ["Ga", 0.8343, 0.1619, 0.0001], ["N", 0.1673, 0.6616, 0.0147], ["N", 0.3334, 0.9951, 0.0137], ["N", 0.1709, 0.1652, 0.014], ["N", 0.3358, 0.4976, 0.0146], ["N", 0.5014, 0.8334, 0.0128], ["N", 0.5047, 0.3296, 0.012], ["N", 0.6652, 0.6644, 0.014], ["N", 0.8341, 0.9953, 0.0131], ["N", 0.6652, 0.1627, 0.0128], ["N", 0.8348, 0.5008, 0.0131], ["N", 0.0012, 0.8317, 0.0128], ["N", 0.0033, 0.3285, 0.0142], ["Ga", 0.1666, 0.6659, 0.0552], ["Ga", 0.3339, 0.9994, 0.0546], ["Ga", 0.1672, 0.1664, 0.0548], ["Ga", 0.3336, 0.4996, 0.0552], ["Ga", 0.5008, 0.8342, 0.0542], ["Ga", 0.5013, 0.3326, 0.054], ["Ga", 0.6668, 0.6669, 0.0547], ["Ga", 0.8334, 0.9994, 0.0543], ["Ga", 0.6661, 0.1662, 0.0539], ["Ga", 0.8329, 0.5, 0.0542], ["Ga", 0.0, 0.8331, 0.0542], ["Ga", 0.0004, 0.3324, 0.0549], ["N", 0.0, 0.5, 0.0681], ["N", 0.1667, 0.8333, 0.0681], ["N", 0.0, 0.0, 0.0681], ["N", 0.1667, 0.3333, 0.0681], ["N", 0.3333, 0.6667, 0.0681], ["N", 0.3333, 0.1667, 0.0681], ["N", 0.5, 0.5, 0.0681], ["N", 0.6667, 0.8333, 0.0681], ["N", 0.5, 0.0, 0.0681], ["N", 0.6667, 0.3333, 0.0681], ["N", 0.8333, 0.6667, 0.0681], ["N", 0.8333, 0.1667, 0.0681], ["Ga", 0.0, 0.5, 0.1093], ["Ga", 0.1667, 0.8333, 0.1093], ["Ga", 0.0, 0.0, 0.1093], ["Ga", 0.1667, 0.3333, 0.1093], ["Ga", 0.3333, 0.6667, 0.1093], ["Ga", 0.3333, 0.1667, 0.1093], ["Ga", 0.5, 0.5, 0.1093], ["Ga", 0.6667, 0.8333, 0.1093], ["Ga", 0.5, 0.0, 0.1093], ["Ga", 0.6667, 0.3333, 0.1093], ["Ga", 0.8333, 0.6667, 0.1093], ["Ga", 0.8333, 0.1667, 0.1093], ["N", 0.1667, 0.6667, 0.1228], ["N", 0.3333, 1.0, 0.1228], ["N", 0.1667, 0.1667, 0.1228], ["N", 0.3333, 0.5, 0.1228], ["N", 0.5, 0.8333, 0.1228], ["N", 0.5, 0.3333, 0.1228], ["N", 0.6667, 0.6667, 0.1228], ["N", 0.8333, 1.0, 0.1228], ["N", 0.6667, 0.1667, 0.1228], ["N", 0.8333, 0.5, 0.1228], ["N", 0.0, 0.8333, 0.1228], ["N", 1.0, 0.3333, 0.1228], ["Ga", 0.1667, 0.6667, 0.164], ["Ga", 0.3333, 1.0, 0.164], ["Ga", 0.1667, 0.1667, 0.164], ["Ga", 0.3333, 0.5, 0.164], ["Ga", 0.5, 0.8333, 0.164], ["Ga", 0.5, 0.3333, 0.164], ["Ga", 0.6667, 0.6667, 0.164], ["Ga", 0.8333, 1.0, 0.164], ["Ga", 0.6667, 0.1667, 0.164], ["Ga", 0.8333, 0.5, 0.164], ["Ga", 0.0, 0.8333, 0.164], ["Ga", 1.0, 0.3333, 0.164], ["N", 0.0, 0.5, 0.1775], ["N", 0.1667, 0.8333, 0.1775], ["N", 0.0, 0.0, 0.1775], ["N", 0.1667, 0.3333, 0.1775], ["N", 0.3333, 0.6667, 0.1775], ["N", 0.3333, 0.1667, 0.1775], ["N", 0.5, 0.5, 0.1775], ["N", 0.6667, 0.8333, 0.1775], ["N", 0.5, 0.0, 0.1775], ["N", 0.6667, 0.3333, 0.1775], ["N", 0.8333, 0.6667, 0.1775], ["N", 0.8333, 0.1667, 0.1775], ["Ga", 0.0, 0.5, 0.2187], ["Ga", 0.1667, 0.8333, 0.2187], ["Ga", 0.0, 0.0, 0.2187], ["Ga", 0.1667, 0.3333, 0.2187], ["Ga", 0.3333, 0.6667, 0.2187], ["Ga", 0.3333, 0.1667, 0.2187], ["Ga", 0.5, 0.5, 0.2187], ["Ga", 0.6667, 0.8333, 0.2187], ["Ga", 0.5, 0.0, 0.2187], ["Ga", 0.6667, 0.3333, 0.2187], ["Ga", 0.8333, 0.6667, 0.2187], ["Ga", 0.8333, 0.1667, 0.2187], ["N", 0.1667, 0.6667, 0.2321], ["N", 0.3333, 1.0, 0.2321], ["N", 0.1667, 0.1667, 0.2321], ["N", 0.3333, 0.5, 0.2321], ["N", 0.5, 0.8333, 0.2321], ["N", 0.5, 0.3333, 0.2321], ["N", 0.6667, 0.6667, 0.2321], ["N", 0.8333, 1.0, 0.2321], ["N", 0.6667, 0.1667, 0.2321], ["N", 0.8333, 0.5, 0.2321], ["N", 0.0, 0.8333, 0.2321], ["N", 1.0, 0.3333, 0.2321], ["H", 0.3333, 1.0, 0.2536], ["H", 0.1667, 0.1667, 0.2536], ["H", 0.3333, 0.5, 0.2536], ["H", 0.5, 0.8333, 0.2536], ["H", 0.6667, 0.6667, 0.2536], ["H", 0.6667, 0.1667, 0.2536], ["H", 0.8333, 0.5, 0.2536], ["H", 0.0, 0.8333, 0.2536], ["H", 1.0, 0.3333, 0.2536], ["O", 0.5628, 0.3632, 0.8956], ["Mg", 0.2678, 0.044, 0.8255], ["Mg", 0.0321, 0.9318, 0.723], ["O", 0.6521, 0.8162, 0.9602], ["O", 0.0679, 0.3364, 0.6728], ["O", 0.0267, 0.0314, 0.9614], ["O", 0.8357, 0.5752, 0.8678], ["O", 0.126, 0.0347, 0.8558], ["O", 0.1762, 0.3404, 0.7257], ["O", 0.8933, 0.1907, 0.7719], ["O", 0.2288, 0.3334, 0.9623], ["O", 0.6811, 0.3345, 0.632], ["Mg", 0.9753, 0.0606, 0.8399], ["O", 0.4268, 0.4312, 0.7459], ["Mg", 0.2756, 0.3347, 0.65], ["O", 0.0055, 0.6261, 0.917], ["O", 0.1812, 0.1498, 0.6721], ["Ge", 0.4238, 0.8447, 0.823], ["O", 0.173, 0.7963, 0.9627], ["Mg", 0.7641, 0.1623, 0.8889], ["Ge", 0.3632, 0.0854, 0.7486], ["O", 0.3726, 0.6843, 0.6305], ["O", 0.7245, 0.7669, 0.7669], ["Mg", 0.3549, 0.5405, 0.7206], ["O", 0.0783, 0.8537, 0.8133], ["Mg", 0.3114, 0.8596, 0.8744], ["O", 0.5023, 0.5105, 0.9615], ["Ge", 0.8808, 0.8226, 0.7887], ["Ge", 0.4368, 0.8346, 0.6512], ["Ge", 0.8413, 0.1159, 0.7373], ["O", 0.5676, 0.6992, 0.7205], ["Mg", 0.0778, 0.651, 0.6882], ["Ge", 0.6485, 0.6654, 0.9444], ["O", 0.4527, 0.5131, 0.8131], ["O", 0.5442, 0.8847, 0.6813], ["Ge", 0.058, 0.3758, 0.7086], ["Mg", 0.5639, 0.8087, 0.7617], ["O", 0.8291, 0.814, 0.7111], ["O", 0.7097, 0.5265, 0.7363], ["O", 0.2899, 0.7842, 0.7964], ["O", 0.3923, 0.9643, 0.7288], ["Mg", 0.5241, 0.2546, 0.6645], ["O", 0.3464, 0.1991, 0.6295], ["O", 0.8345, 0.6441, 0.629], ["O", 0.2843, 0.7832, 0.6741], ["O", 0.7389, 0.658, 0.9125], ["O", 0.1853, 0.2325, 0.7904], ["O", 0.1454, 0.5543, 0.7124], ["Ge", 0.2242, 0.6268, 0.7758], ["O", 0.5601, 0.8355, 0.8058], ["O", 0.5165, 0.2369, 0.7595], ["O", 0.1015, 0.671, 0.7627], ["Ge", 0.3068, 0.9269, 0.9409], ["O", 0.2864, 0.0037, 0.781], ["O", 0.6382, 0.4688, 0.6699], ["Mg", 0.0837, 0.3417, 0.8914], ["Ge", 0.8365, 0.9576, 0.8874], ["O", 0.7115, 0.3408, 0.9592], ["O", 0.6543, 0.7287, 0.6666], ["Mg", 0.9619, 0.7744, 0.9303], ["O", 0.863, 0.1808, 0.6294], ["O", 0.8126, 0.8702, 0.8548], ["O", 0.6822, 0.9026, 0.6257], ["Mg", 0.6252, 0.7054, 0.8277], ["O", 0.2269, 0.0901, 0.7319], ["Ge", 0.0033, 0.5956, 0.8812], ["O", 0.9007, 0.5054, 0.6762], ["Ge", 0.4999, 0.2152, 0.8725], ["O", 0.4699, 0.9793, 0.9589], ["O", 0.4662, 0.4852, 0.6297], ["O", 0.0533, 0.4817, 0.8672], ["O", 0.1539, 0.3495, 0.6236], ["O", 0.3175, 0.1298, 0.961], ["O", 0.8393, 0.1726, 0.9623], ["Ge", 0.0097, 0.3469, 0.6399], ["O", 0.0048, 0.4734, 0.9633], ["O", 0.9867, 0.4792, 0.6268], ["Mg", 0.5322, 0.8507, 0.9307], ["Ge", 0.2974, 0.9166, 0.6969], ["Mg", 0.9478, 0.7746, 0.8464], ["Ge", 0.542, 0.5538, 0.6628], ["Ge", 0.6787, 0.8527, 0.6946], ["O", 0.1169, 0.8382, 0.7017], ["O", 0.3621, 0.0567, 0.6728], ["O", 0.6309, 0.1813, 0.8679], ["O", 0.1846, 0.4923, 0.7989], ["O", 0.9755, 0.0652, 0.7406], ["O", 0.1871, 0.1922, 0.9114], ["Mg", 0.2107, 0.5316, 0.8409], ["Ge", 0.026, 0.1439, 0.7751], ["O", 0.6966, 0.9614, 0.9033], ["O", 0.4717, 0.9791, 0.6302], ["O", 0.3461, 0.8323, 0.9151], ["O", 0.8794, 0.2587, 0.7161], ["O", 0.4992, 0.6464, 0.9217], ["Mg", 0.2769, 0.2519, 0.708], ["Ge", 0.1417, 0.8264, 0.7818], ["O", 0.935, 0.9985, 0.7999], ["O", 0.9979, 0.834, 0.7619], ["O", 0.8903, 0.316, 0.9124], ["O", 0.4229, 0.2615, 0.8431], ["Ge", 0.1846, 0.1625, 0.9481], ["Ge", 0.8555, 0.3259, 0.9477], ["Ge", 0.5417, 0.3739, 0.736], ["O", 0.8289, 0.0065, 0.6792], ["O", 0.1569, 0.8968, 0.6307], ["Ge", 0.225, 0.05, 0.65], ["O", 0.1048, 0.7635, 0.8666], ["O", 0.9634, 0.9258, 0.903], ["O", 0.9851, 0.0116, 0.6285], ["Ge", 0.839, 0.0093, 0.6428], ["O", 0.3594, 0.7245, 0.8507], ["O", 0.686, 0.9616, 0.7311], ["Ge", 0.7933, 0.5004, 0.65], ["Mg", 0.3232, 0.4306, 0.781], ["Mg", 0.1537, 0.6157, 0.9388], ["O", 0.3661, 0.642, 0.7571], ["O", 0.5707, 0.5608, 0.8607], ["Ge", 0.4106, 0.4191, 0.8445], ["O", 0.3463, 0.0714, 0.8865], ["O", 0.3215, 0.6382, 0.963], ["O", 0.4766, 0.2772, 0.7053], ["O", 0.3961, 0.9743, 0.8375], ["O", 0.928, 0.1381, 0.8735], ["Ge", 0.1621, 0.0386, 0.8925], ["Ge", 0.3476, 0.5195, 0.9417], ["Ge", 0.7132, 0.6853, 0.7336], ["O", 0.7992, 0.7054, 0.8153], ["O", 0.8124, 0.6929, 0.9616], ["Ge", 0.677, 0.5348, 0.8852], ["O", 0.1678, 0.9382, 0.9224], ["O", 0.3846, 0.4631, 0.6826], ["O", 0.2523, 0.3909, 0.8578], ["O", 0.21, 0.4825, 0.9187]]}, "structure_after_r2scan": {"lattice_angstrom": [[9.567, 5.524, 0.0], [-9.567, 5.524, 0.0], [0.0, 0.0, 47.511]], "sites_fractional": [["Ga", 0.0011, 0.5047, 0.5884], ["Ga", 0.1671, 0.8466, 0.5932], ["Ga", 0.9985, 0.0017, 0.59], ["Ga", 0.1664, 0.3367, 0.5858], ["Ga", 0.3376, 0.6717, 0.5923], ["Ga", 0.3386, 0.1741, 0.5903], ["Ga", 0.4992, 0.5044, 0.5916], ["Ga", 0.6679, 0.8405, 0.5894], ["Ga", 0.4975, 0.9969, 0.5921], ["Ga", 0.669, 0.3353, 0.5925], ["Ga", 0.8333, 0.6663, 0.5912], ["Ga", 0.8327, 0.1682, 0.5884], ["N", 0.1702, 0.677, 0.5793], ["N", 0.3352, 0.0056, 0.5776], ["N", 0.1685, 0.1677, 0.5767], ["N", 0.3353, 0.506, 0.5765], ["N", 0.4996, 0.8353, 0.5764], ["N", 0.5052, 0.34, 0.5778], ["N", 0.6669, 0.6705, 0.5783], ["N", 0.836, 0.0052, 0.5754], ["N", 0.6639, 0.1666, 0.5784], ["N", 0.8318, 0.4999, 0.5767], ["N", 0.9979, 0.8344, 0.5774], ["N", 0.9972, 0.3355, 0.5751], ["Ga", 0.1684, 0.6695, 0.537], ["Ga", 0.3335, 0.0003, 0.5366], ["Ga", 0.1669, 0.1657, 0.5356], ["Ga", 0.3351, 0.5024, 0.5357], ["Ga", 0.4996, 0.8337, 0.536], ["Ga", 0.5012, 0.3345, 0.5365], ["Ga", 0.6667, 0.667, 0.5366], ["Ga", 0.8339, 0.0005, 0.5351], ["Ga", 0.6653, 0.1665, 0.5366], ["Ga", 0.8323, 0.4996, 0.536], ["Ga", 0.9999, 0.833, 0.5364], ["Ga", 0.999, 0.3334, 0.5347], ["N", 0.0, 0.5, 0.5224], ["N", 0.1667, 0.8333, 0.5224], ["N", 0.0, 0.0, 0.5224], ["N", 0.1667, 0.3333, 0.5224], ["N", 0.3333, 0.6667, 0.5224], ["N", 0.3333, 0.1667, 0.5224], ["N", 0.5, 0.5, 0.5224], ["N", 0.6667, 0.8333, 0.5224], ["N", 0.5, 0.0, 0.5224], ["N", 0.6667, 0.3333, 0.5224], ["N", 0.8333, 0.6667, 0.5224], ["N", 0.8333, 0.1667, 0.5224], ["Ga", 0.0, 0.5, 0.4812], ["Ga", 0.1667, 0.8333, 0.4812], ["Ga", 0.0, 0.0, 0.4812], ["Ga", 0.1667, 0.3333, 0.4812], ["Ga", 0.3333, 0.6667, 0.4812], ["Ga", 0.3333, 0.1667, 0.4812], ["Ga", 0.5, 0.5, 0.4812], ["Ga", 0.6667, 0.8333, 0.4812], ["Ga", 0.5, 0.0, 0.4812], ["Ga", 0.6667, 0.3333, 0.4812], ["Ga", 0.8333, 0.6667, 0.4812], ["Ga", 0.8333, 0.1667, 0.4812], ["N", 0.1667, 0.6667, 0.4678], ["N", 0.3333, 1.0, 0.4678], ["N", 0.1667, 0.1667, 0.4678], ["N", 0.3333, 0.5, 0.4678], ["N", 0.5, 0.8333, 0.4678], ["N", 0.5, 0.3333, 0.4678], ["N", 0.6667, 0.6667, 0.4678], ["N", 0.8333, 1.0, 0.4678], ["N", 0.6667, 0.1667, 0.4678], ["N", 0.8333, 0.5, 0.4678], ["N", 0.0, 0.8333, 0.4678], ["N", 1.0, 0.3333, 0.4678], ["Ga", 0.1667, 0.6667, 0.4266], ["Ga", 0.3333, 1.0, 0.4266], ["Ga", 0.1667, 0.1667, 0.4266], ["Ga", 0.3333, 0.5, 0.4266], ["Ga", 0.5, 0.8333, 0.4266], ["Ga", 0.5, 0.3333, 0.4266], ["Ga", 0.6667, 0.6667, 0.4266], ["Ga", 0.8333, 1.0, 0.4266], ["Ga", 0.6667, 0.1667, 0.4266], ["Ga", 0.8333, 0.5, 0.4266], ["Ga", 0.0, 0.8333, 0.4266], ["Ga", 1.0, 0.3333, 0.4266], ["N", 0.0, 0.5, 0.4131], ["N", 0.1667, 0.8333, 0.4131], ["N", 0.0, 0.0, 0.4131], ["N", 0.1667, 0.3333, 0.4131], ["N", 0.3333, 0.6667, 0.4131], ["N", 0.3333, 0.1667, 0.4131], ["N", 0.5, 0.5, 0.4131], ["N", 0.6667, 0.8333, 0.4131], ["N", 0.5, 0.0, 0.4131], ["N", 0.6667, 0.3333, 0.4131], ["N", 0.8333, 0.6667, 0.4131], ["N", 0.8333, 0.1667, 0.4131], ["Ga", 0.0, 0.5, 0.3719], ["Ga", 0.1667, 0.8333, 0.3719], ["Ga", 0.0, 0.0, 0.3719], ["Ga", 0.1667, 0.3333, 0.3719], ["Ga", 0.3333, 0.6667, 0.3719], ["Ga", 0.3333, 0.1667, 0.3719], ["Ga", 0.5, 0.5, 0.3719], ["Ga", 0.6667, 0.8333, 0.3719], ["Ga", 0.5, 0.0, 0.3719], ["Ga", 0.6667, 0.3333, 0.3719], ["Ga", 0.8333, 0.6667, 0.3719], ["Ga", 0.8333, 0.1667, 0.3719], ["N", 0.1667, 0.6667, 0.3584], ["N", 0.3333, 1.0, 0.3584], ["N", 0.1667, 0.1667, 0.3584], ["N", 0.3333, 0.5, 0.3584], ["N", 0.5, 0.8333, 0.3584], ["N", 0.5, 0.3333, 0.3584], ["N", 0.6667, 0.6667, 0.3584], ["N", 0.8333, 1.0, 0.3584], ["N", 0.6667, 0.1667, 0.3584], ["N", 0.8333, 0.5, 0.3584], ["N", 0.0, 0.8333, 0.3584], ["N", 1.0, 0.3333, 0.3584], ["H", 0.3333, 1.0, 0.337], ["H", 0.1667, 0.1667, 0.337], ["H", 0.3333, 0.5, 0.337], ["H", 0.5, 0.8333, 0.337], ["H", 0.6667, 0.6667, 0.337], ["H", 0.6667, 0.1667, 0.337], ["H", 0.8333, 0.5, 0.337], ["H", 0.0, 0.8333, 0.337], ["H", 1.0, 0.3333, 0.337], ["Ga", 0.0005, 0.4954, 0.0014], ["Ga", 0.1654, 0.8258, 0.0014], ["Ga", 0.0013, 0.9999, 0.9999], ["Ga", 0.1702, 0.3313, 0.0012], ["Ga", 0.333, 0.6627, 0.0015], ["Ga", 0.3345, 0.1602, 0.0002], ["Ga", 0.4993, 0.4956, 0.0014], ["Ga", 0.6656, 0.8307, 0.9994], ["Ga", 0.4971, 0.9975, 0.9982], ["Ga", 0.6727, 0.3314, 0.9973], ["Ga", 0.8298, 0.666, 0.9996], ["Ga", 0.8333, 0.1618, 0.0001], ["N", 0.1662, 0.661, 0.0147], ["N", 0.3322, 0.9947, 0.0137], ["N", 0.1702, 0.1649, 0.014], ["N", 0.3346, 0.497, 0.0145], ["N", 0.4999, 0.833, 0.0128], ["N", 0.5031, 0.3288, 0.0119], ["N", 0.6639, 0.6641, 0.014], ["N", 0.8326, 0.995, 0.0131], ["N", 0.6641, 0.1622, 0.0128], ["N", 0.8339, 0.5007, 0.013], ["N", 0.9998, 0.8313, 0.0128], ["N", 0.0025, 0.3284, 0.0141], ["Ga", 0.1664, 0.6658, 0.0552], ["Ga", 0.3338, 0.9994, 0.0546], ["Ga", 0.1672, 0.1664, 0.0548], ["Ga", 0.3334, 0.4996, 0.0552], ["Ga", 0.5005, 0.8343, 0.0542], ["Ga", 0.5011, 0.3325, 0.0539], ["Ga", 0.6666, 0.6669, 0.0547], ["Ga", 0.8331, 0.9994, 0.0543], ["Ga", 0.6658, 0.166, 0.0539], ["Ga", 0.8329, 0.5001, 0.0542], ["Ga", 0.9997, 0.833, 0.0543], ["Ga", 0.0004, 0.3325, 0.0549], ["N", 0.0, 0.5, 0.0681], ["N", 0.1667, 0.8333, 0.0681], ["N", 0.0, 0.0, 0.0681], ["N", 0.1667, 0.3333, 0.0681], ["N", 0.3333, 0.6667, 0.0681], ["N", 0.3333, 0.1667, 0.0681], ["N", 0.5, 0.5, 0.0681], ["N", 0.6667, 0.8333, 0.0681], ["N", 0.5, 0.0, 0.0681], ["N", 0.6667, 0.3333, 0.0681], ["N", 0.8333, 0.6667, 0.0681], ["N", 0.8333, 0.1667, 0.0681], ["Ga", 0.0, 0.5, 0.1093], ["Ga", 0.1667, 0.8333, 0.1093], ["Ga", 0.0, 0.0, 0.1093], ["Ga", 0.1667, 0.3333, 0.1093], ["Ga", 0.3333, 0.6667, 0.1093], ["Ga", 0.3333, 0.1667, 0.1093], ["Ga", 0.5, 0.5, 0.1093], ["Ga", 0.6667, 0.8333, 0.1093], ["Ga", 0.5, 0.0, 0.1093], ["Ga", 0.6667, 0.3333, 0.1093], ["Ga", 0.8333, 0.6667, 0.1093], ["Ga", 0.8333, 0.1667, 0.1093], ["N", 0.1667, 0.6667, 0.1228], ["N", 0.3333, 1.0, 0.1228], ["N", 0.1667, 0.1667, 0.1228], ["N", 0.3333, 0.5, 0.1228], ["N", 0.5, 0.8333, 0.1228], ["N", 0.5, 0.3333, 0.1228], ["N", 0.6667, 0.6667, 0.1228], ["N", 0.8333, 1.0, 0.1228], ["N", 0.6667, 0.1667, 0.1228], ["N", 0.8333, 0.5, 0.1228], ["N", 0.0, 0.8333, 0.1228], ["N", 1.0, 0.3333, 0.1228], ["Ga", 0.1667, 0.6667, 0.164], ["Ga", 0.3333, 1.0, 0.164], ["Ga", 0.1667, 0.1667, 0.164], ["Ga", 0.3333, 0.5, 0.164], ["Ga", 0.5, 0.8333, 0.164], ["Ga", 0.5, 0.3333, 0.164], ["Ga", 0.6667, 0.6667, 0.164], ["Ga", 0.8333, 1.0, 0.164], ["Ga", 0.6667, 0.1667, 0.164], ["Ga", 0.8333, 0.5, 0.164], ["Ga", 0.0, 0.8333, 0.164], ["Ga", 1.0, 0.3333, 0.164], ["N", 0.0, 0.5, 0.1775], ["N", 0.1667, 0.8333, 0.1775], ["N", 0.0, 0.0, 0.1775], ["N", 0.1667, 0.3333, 0.1775], ["N", 0.3333, 0.6667, 0.1775], ["N", 0.3333, 0.1667, 0.1775], ["N", 0.5, 0.5, 0.1775], ["N", 0.6667, 0.8333, 0.1775], ["N", 0.5, 0.0, 0.1775], ["N", 0.6667, 0.3333, 0.1775], ["N", 0.8333, 0.6667, 0.1775], ["N", 0.8333, 0.1667, 0.1775], ["Ga", 0.0, 0.5, 0.2187], ["Ga", 0.1667, 0.8333, 0.2187], ["Ga", 0.0, 0.0, 0.2187], ["Ga", 0.1667, 0.3333, 0.2187], ["Ga", 0.3333, 0.6667, 0.2187], ["Ga", 0.3333, 0.1667, 0.2187], ["Ga", 0.5, 0.5, 0.2187], ["Ga", 0.6667, 0.8333, 0.2187], ["Ga", 0.5, 0.0, 0.2187], ["Ga", 0.6667, 0.3333, 0.2187], ["Ga", 0.8333, 0.6667, 0.2187], ["Ga", 0.8333, 0.1667, 0.2187], ["N", 0.1667, 0.6667, 0.2321], ["N", 0.3333, 1.0, 0.2321], ["N", 0.1667, 0.1667, 0.2321], ["N", 0.3333, 0.5, 0.2321], ["N", 0.5, 0.8333, 0.2321], ["N", 0.5, 0.3333, 0.2321], ["N", 0.6667, 0.6667, 0.2321], ["N", 0.8333, 1.0, 0.2321], ["N", 0.6667, 0.1667, 0.2321], ["N", 0.8333, 0.5, 0.2321], ["N", 0.0, 0.8333, 0.2321], ["N", 1.0, 0.3333, 0.2321], ["H", 0.3333, 1.0, 0.2536], ["H", 0.1667, 0.1667, 0.2536], ["H", 0.3333, 0.5, 0.2536], ["H", 0.5, 0.8333, 0.2536], ["H", 0.6667, 0.6667, 0.2536], ["H", 0.6667, 0.1667, 0.2536], ["H", 0.8333, 0.5, 0.2536], ["H", 0.0, 0.8333, 0.2536], ["H", 1.0, 0.3333, 0.2536], ["O", 0.5509, 0.3592, 0.8962], ["Mg", 0.254, 0.0381, 0.8254], ["Mg", 0.0214, 0.9273, 0.7228], ["O", 0.6461, 0.8141, 0.9603], ["O", 0.0599, 0.3307, 0.6731], ["O", 0.0218, 0.0311, 0.9617], ["O", 0.8235, 0.5695, 0.868], ["O", 0.1161, 0.0324, 0.8559], ["O", 0.1668, 0.3376, 0.7259], ["O", 0.8841, 0.1882, 0.7719], ["O", 0.2265, 0.3314, 0.9622], ["O", 0.6771, 0.3339, 0.6321], ["Mg", 0.9657, 0.0593, 0.8399], ["O", 0.4168, 0.4296, 0.7465], ["Mg", 0.2717, 0.3304, 0.65], ["O", 0.9966, 0.6221, 0.9171], ["O", 0.1751, 0.1453, 0.6721], ["Ge", 0.4096, 0.8395, 0.8231], ["O", 0.169, 0.7954, 0.963], ["Mg", 0.755, 0.1595, 0.8892], ["Ge", 0.3516, 0.0814, 0.749], ["O", 0.3681, 0.6843, 0.6307], ["O", 0.7121, 0.7631, 0.7675], ["Mg", 0.3446, 0.5379, 0.7207], ["O", 0.0629, 0.8476, 0.8132], ["Mg", 0.2997, 0.8551, 0.8747], ["O", 0.4984, 0.5092, 0.9617], ["Ge", 0.8689, 0.818, 0.7891], ["Ge", 0.432, 0.8345, 0.6513], ["Ge", 0.833, 0.1135, 0.7373], ["O", 0.557, 0.6974, 0.7209], ["Mg", 0.0718, 0.6497, 0.688], ["Ge", 0.6424, 0.6635, 0.9445], ["O", 0.4388, 0.5089, 0.8137], ["O", 0.5407, 0.8865, 0.6812], ["Ge", 0.0493, 0.3732, 0.7086], ["Mg", 0.552, 0.8063, 0.7615], ["O", 0.8179, 0.8092, 0.7116], ["O", 0.6982, 0.5231, 0.7372], ["O", 0.2701, 0.773, 0.7976], ["O", 0.3838, 0.9614, 0.7295], ["Mg", 0.52, 0.2516, 0.6655], ["O", 0.3421, 0.1957, 0.6297], ["O", 0.8271, 0.6423, 0.6292], ["O", 0.2798, 0.7808, 0.6745], ["O", 0.7307, 0.6543, 0.9125], ["O", 0.1734, 0.2264, 0.7913], ["O", 0.1379, 0.5518, 0.7121], ["Ge", 0.2102, 0.6205, 0.7757], ["O", 0.5455, 0.8309, 0.8057], ["O", 0.5034, 0.2331, 0.7603], ["O", 0.0881, 0.6652, 0.7625], ["Ge", 0.3002, 0.9279, 0.9412], ["O", 0.2739, 0.9961, 0.7811], ["O", 0.6314, 0.4661, 0.6704], ["Mg", 0.0757, 0.3405, 0.8914], ["Ge", 0.8266, 0.9546, 0.8876], ["O", 0.7077, 0.3391, 0.9593], ["O", 0.6455, 0.7254, 0.6671], ["Mg", 0.9529, 0.7705, 0.93], ["O", 0.8601, 0.1785, 0.6295], ["O", 0.8022, 0.8674, 0.8551], ["O", 0.6802, 0.9, 0.6258], ["Mg", 0.6116, 0.7011, 0.8277], ["O", 0.216, 0.0869, 0.7324], ["Ge", 0.9919, 0.5916, 0.8813], ["O", 0.8946, 0.504, 0.6762], ["Ge", 0.4887, 0.2115, 0.873], ["O", 0.4647, 0.9778, 0.9588], ["O", 0.4617, 0.4825, 0.6298], ["O", 0.0427, 0.479, 0.8671], ["O", 0.1503, 0.3463, 0.6238], ["O", 0.3118, 0.125, 0.9607], ["O", 0.8394, 0.1738, 0.9622], ["Ge", 0.0067, 0.3449, 0.6401], ["O", 0.0021, 0.4737, 0.9632], ["O", 0.9857, 0.4781, 0.6269], ["Mg", 0.5228, 0.847, 0.931], ["Ge", 0.2914, 0.9138, 0.6973], ["Mg", 0.9336, 0.7693, 0.8466], ["Ge", 0.5347, 0.5507, 0.6632], ["Ge", 0.6717, 0.8504, 0.6948], ["O", 0.1107, 0.8367, 0.7017], ["O", 0.3575, 0.054, 0.6732], ["O", 0.6194, 0.1768, 0.8685], ["O", 0.1704, 0.4845, 0.7986], ["O", 0.9661, 0.0619, 0.7408], ["O", 0.1799, 0.1889, 0.9113], ["Mg", 0.1989, 0.527, 0.8405], ["Ge", 0.0149, 0.1391, 0.7754], ["O", 0.687, 0.9584, 0.9036], ["O", 0.4693, 0.9793, 0.6302], ["O", 0.3355, 0.829, 0.9156], ["O", 0.8708, 0.2564, 0.7161], ["O", 0.4921, 0.6434, 0.9218], ["Mg", 0.2665, 0.2482, 0.7081], ["Ge", 0.1275, 0.8197, 0.7818], ["O", 0.9221, 0.994, 0.8], ["O", 0.9851, 0.8289, 0.762], ["O", 0.8826, 0.3147, 0.9123], ["O", 0.4133, 0.2595, 0.8437], ["Ge", 0.1793, 0.1597, 0.9479], ["Ge", 0.8526, 0.3261, 0.9477], ["Ge", 0.5304, 0.3706, 0.7368], ["O", 0.8241, 0.0026, 0.6793], ["O", 0.1545, 0.8938, 0.6307], ["Ge", 0.2202, 0.0463, 0.6501], ["O", 0.092, 0.7606, 0.8669], ["O", 0.9538, 0.9228, 0.9031], ["O", 0.9819, 0.0088, 0.6286], ["Ge", 0.836, 0.007, 0.643], ["O", 0.3467, 0.7198, 0.851], ["O", 0.6777, 0.9597, 0.7309], ["Ge", 0.7861, 0.4992, 0.6503], ["Mg", 0.311, 0.4246, 0.7814], ["Mg", 0.1504, 0.6179, 0.9385], ["O", 0.3542, 0.6401, 0.7572], ["O", 0.5591, 0.557, 0.8612], ["Ge", 0.3986, 0.4153, 0.8451], ["O", 0.3356, 0.0674, 0.8868], ["O", 0.3164, 0.6355, 0.9631], ["O", 0.4665, 0.2745, 0.706], ["O", 0.3829, 0.9698, 0.8376], ["O", 0.9187, 0.1354, 0.8739], ["Ge", 0.1513, 0.0336, 0.8925], ["Ge", 0.3407, 0.5158, 0.9416], ["Ge", 0.7009, 0.6815, 0.7343], ["O", 0.7853, 0.7005, 0.8156], ["O", 0.8065, 0.6911, 0.9617], ["Ge", 0.6654, 0.5302, 0.8854], ["O", 0.1583, 0.9349, 0.9227], ["O", 0.3768, 0.4595, 0.6828], ["O", 0.2393, 0.3859, 0.858], ["O", 0.2029, 0.48, 0.9188]]}, "definitions": "The barrier for holes is the channel's valence edge less the insulator's, and that for electrons is the insulator's conduction edge less the channel's. By our own rule, the glass's valence edge passes over one filled level for every 20 anions, which in oxides usually puts it 0.2 to 0.7 eV under the highest, and with nitrogen can put it further. Its conduction edge passes over up to as many empty levels that are spread over fewer than ten atoms.", "notes_on_the_results": {"known_limit": "Against 12 measured cases on GaN and SiC, ten of this method's conduction edges were within about 0.8 eV, as often high as low. MgO's was about 3 eV too low, and that of an oxide of Al and Ti 1.5 eV too high. So a change in the barrier for electrons between insulators was no better than predicting none. "}, "run_times": ["r²SCAN and HSE06 on the channel's crystal (4 atoms): 11 s on 16 vCPUs (Intel Xeon).", "melt, quench and vibrations of the glass with PET-MAD, 6 runs (117 atoms): 1,031 to 1,097 s each on 4 vCPUs (Intel Xeon).", "r²SCAN relaxation of the glass in the DFT code, 6 runs (117 atoms): 153 to 381 s each on 16 vCPUs (AMD EPYC, Intel Xeon).", "levels of the glass in the DFT code, once with HSE06 and twice with dielectric-dependent PBE0, 6 runs (117 atoms): 289 to 491 s each on 16 vCPUs (AMD EPYC).", "melt and quench of the insulator on the channel with PET-MAD, 10 runs (302 atoms): 1,210 to 2,811 s each on 16 vCPUs (AMD EPYC).", "r²SCAN relaxation of the stack in the DFT code, 10 runs (392 atoms): 308 to 694 s each on 16 vCPUs (AMD EPYC, Intel Xeon)."]}